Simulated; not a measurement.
{"formula": "RbMn3FeO8", "space_group": "Cm", "property": "refractive index and optical absorption", "method": {"name": "r²SCAN+U by independent particles, moved to HSE06's gap, without excitons, local fields, phonons or spin–orbit coupling", "program": "dft", "known_error": "We have no test on magnets, and in our tests on 54 other crystals with direct gaps over 1.2 eV, it missed the refractive index measured below the gap by 3% on average."}, "notes": ["In a magnet one shift for all transitions is crude, and those within an ion's own shell, which colour many such crystals, are missing.", "The onsets share the error of HSE06's gap. In our tests on 44 magnetic insulators of 3d metals, HSE06 missed the measured gap, mostly an edge of absorption, by 0.7 eV on average, and was usually too wide.", "The remaining notes are on the crystal's structure and ground state.", "In our tests on oxides, the gap in r²SCAN with a U missed measured ones by 0.5 eV on average, and was about as often too wide as too narrow.", "r²SCAN+U can choose the wrong magnetic order, or give one to a crystal that really has none."], "values": {"refractive_index_at_long_wavelengths": 2.42, "electronic_permittivity": 5.85, "refractive_index_at_589_nm": 2.59, "refractive_index_at_589_nm_by_polarisation": {"nearly perpendicular to the bc plane": 2.5, "at 8° from c": 2.57, "along b": 2.69}, "birefringence_at_long_wavelengths": 0.174, "birefringence_at_589_nm": 0.189, "abbe_number": null, "onset_of_direct_absorption_at_1_per_μm_eV": 2.92, "onset_above_band_gap_eV": 0.25, "onset_of_direct_absorption_at_10_per_μm_eV": 3.3, "direct_absorption_at_589_nm_per_μm": 0, "efficiency_of_an_ideal_solar_cell_0.5_μm_thick_by_direct_absorption_percent": 5.6}, "structure": {"cell": {"a": 13.908, "b": 2.924, "c": 9.908, "beta": 134.79}, "sites": [["Rb", "2a", 0, 0, 0], ["Mn", "2a", 0.1512, 0, 0.8131], ["Mn", "2a", 0.3341, 0, 0.4823], ["Mn", "2a", 0.6691, 0, 0.5172], ["Fe", "2a", 0.8487, 0, 0.185], ["O", "2a", 0.0494, 0, 0.3821], ["O", "2a", 0.299, 0, 0.6429], ["O", "2a", 0.3243, 0, 0.2902], ["O", "2a", 0.3366, 0, 0.0323], ["O", "2a", 0.6425, 0, 0.9278], ["O", "2a", 0.6631, 0, 0.7003], ["O", "2a", 0.7042, 0, 0.3624], ["O", "2a", 0.9546, 0, 0.6126]], "relaxed_in": "r²SCAN+U (U = 1.7 eV on Mn and 2.5 eV on Fe)", "starting_structure": "a guess, made by putting other elements into another crystal's structure, and relaxing or resizing it with learned potentials"}, "ground_state": {"method": "r²SCAN+U", "program": "dft", "energy_above_hull_meV_per_atom": 0, "magnetic_order": "antiferromagnetic"}, "notes_on_the_results": {"notes": ["Every transition is moved up by 1.00 eV, which makes the least direct gap 2.68 eV, as in HSE06. That is also its band gap, to within 0.02 eV.", "The transition across r²SCAN+U's least direct gap is forbidden or nearly so: its Kane energy 2|p|²/m is under 0.01 eV. The first transition at that point whose mean Kane energy is 1 eV or more lies 1.99 eV higher.", "Some polarisation reaches 1 per μm at 2.90 eV, and at 2.98 eV all of them do, a spread of 0.08 eV. The first polarisation lies at 4° from a and the last along b, 90° apart.", "Up to 10 eV, the mean ε₂, smoothed by 0.1 eV, has a peak of 8.3 at 4.6 eV.", "The mean index rises by 0.1603 from 656 to 486 nm, for an Abbe number of 9.9, which doesn't count, since the crystal absorbs at or near those wavelengths.", "Sunlight (AM1.5G) offers 4.3 mA/cm² above the band gap of 2.67 eV, of which a film 500 nm thick on a mirror, with no reflection at its front, absorbs 2.6. With only the radiative loss of a perfect absorber with that gap, a film's efficiency would be 5.6%."]}, "run_times": {"this_property": ["HSE06 single point with band energies (26 atoms, 40 k-points, bands at 5 k-points, spin-polarised): 63 s on 16 vCPUs (AMD EPYC).", "r²SCAN+U single point with independent-particle optics (26 atoms, 150 k-points, 225 bands, k·p interpolation between the k-points, spin-polarised): 95 s on 16 vCPUs (AMD EPYC).", "r²SCAN+U single point with independent-particle optics (26 atoms, 150 k-points, 1 k-point for the optics, 75 empty bands, spin-polarised): 2.6 min on 16 vCPUs (Intel Xeon).", "Together these used 84 vCPU-minutes."]}}